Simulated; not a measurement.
{"formula": "SrZnMn(PO4)2", "space_group": "P-1", "property": "band gap and magnetic moments under pressure", "method": {"name": "r²SCAN+U (U = 1.7 eV on Mn), from cells of slightly less and more volume with the shape and atoms relaxed, at 0 K", "program": "dft", "known_error": "In our tests of r²SCAN on nine mostly stiff crystals without moments, the gap's dE/d ln V was on average 1.0 eV from the measured one and its dE/dP 7 meV per GPa, though a soft crystal's error per GPa can be many times that, and those tests say nothing of a magnet's slopes."}, "notes": ["The remaining notes are on the crystal's structure and ground state.", "In our tests on oxides of divalent Mn or Ni, the gap in r²SCAN with a U was mostly too narrow, by up to 1.8 eV.", "r²SCAN+U can choose the wrong magnetic order, or give one to a crystal that really has none."], "caution": "Some of these results are doubtful; see the notes after them.", "values": {"gap_slope_with_pressure_meV_per_GPa": null, "gap_slope_with_log_volume_eV": null, "least_direct_gap_slope_with_log_volume_eV": null, "log_moment_slope_with_log_volume": 0.04, "hydrostatic_bulk_modulus_GPa": 81.3}, "structure": {"cell": {"a": 5.463, "b": 6.906, "c": 9.427, "alpha": 110.5, "beta": 102.04, "gamma": 97.72}, "sites": [["Sr", "2i", 0.2395, 0.2988, 0.047], ["Zn", "2i", 0.0059, 0.1202, 0.3583], ["Mn", "2i", 0.3731, 0.6665, 0.4415], ["P", "2i", 0.164, 0.4831, 0.7021], ["P", "2i", 0.3909, 0.9176, 0.2236], ["O", "2i", 0.016, 0.2527, 0.5841], ["O", "2i", 0.0422, 0.3811, 0.3063], ["O", "2i", 0.2044, 0.9493, 0.0936], ["O", "2i", 0.2627, 0.5025, 0.8695], ["O", "2i", 0.3234, 0.6935, 0.22], ["O", "2i", 0.3289, 0.0311, 0.7839], ["O", "2i", 0.3582, 0.0732, 0.3836], ["O", "2i", 0.3867, 0.5554, 0.6405]], "relaxed_in": "r²SCAN+U (U = 1.7 eV on Mn)", "starting_structure": "a calculated one from the Materials Project"}, "ground_state": {"method": "r²SCAN+U", "program": "dft", "energy_above_hull_meV_per_atom": 14, "band_gap_eV": 3.83, "magnetic_order": "antiferromagnetic"}, "notes_on_the_results": {"notes": ["With 2% less and more volume (steps of 0.02 in ln V), and the shape and atoms relaxed, in the same magnetic order, the pressure changes by +1.71 and −1.54 GPa, which is a bulk modulus of 81.3 GPa. Each 1% of volume changes a by 0.22%, b by 0.53% and c by 0.32%, and the angles too.", "The r²SCAN+U gap changes by −15 meV when squeezed and by +4 meV when stretched. Those make no single slope. The squeezed side alone gives a dE/d ln V of 0.76 eV and the stretched side 0.22, and neither counts as a result.", "The least direct gap changes by −17 meV when squeezed and by +7 meV when stretched. Those make no single slope. The squeezed side alone gives a dE/d ln V of 0.85 eV and the stretched side 0.33, and neither counts as a result.", "The integral of the spin density's size, which is 0.38 μB per atom, changes by −0.08% when squeezed and by +0.08% when stretched, so d ln m/d ln V is 0.04."]}, "run_times": {"this_property": ["r²SCAN+U relaxation in a fixed cell, 9 runs (52 atoms, 72 k-points, spin-polarised): from 99 s (3 steps) to 3.2 min (6 steps) on 16 vCPUs (AMD EPYC), summing to 25 min.", "r²SCAN+U single point with band energies, 3 runs (52 atoms, 72 k-points, spin-polarised): from 89 s (bands at 44 k-points) to 2.6 min (bands at 80 k-points) on 16 vCPUs (AMD EPYC), summing to 5.8 min.", "Together these used 8.1 vCPU-hours."]}}